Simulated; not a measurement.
{"formula": "InPSe3S", "space_group": "P1", "property": "large polarons", "method": {"name": "r²SCAN+rVV10, by Fröhlich's model and Feynman's solution of it, from the band masses, the Born charges and the vibrations at Γ, with the response to a field in r²SCAN", "program": "dft", "known_error": "In our tests on six simple semiconductors and halides, the electrons' coupling lay within 20% of the value that follows from measurements in five (listed by Devreese, arXiv:cond-mat/0004497) and was half of it in CuCl (whose measured phonon we took from memory), and holes, edges of d or f bands and compounds of Pb, Bi or Po weren't tested."}, "notes": ["Spin–orbit coupling is left out. Where an edge is made of the levels of In or Se, other than s levels, it can change that carrier's mass severalfold, and the other values change with the mass.", "Masses are in electron masses, at the polar phonons' energy from each band edge, and α is the Fröhlich coupling. The model leaves out short-range forces, which can trap a carrier whatever its α.", "Here k is in the reciprocal vectors of the cell that is given.", "The remaining notes are on the crystal's structure and ground state.", "The gap in r²SCAN+rVV10 is typically 20 to 30% too narrow, by our tests."], "values": {"electron_frohlich_coupling": 1.38, "electron_polaron_binding_meV": 30, "electron_polaron_mass_m_e": 1.2, "hole_frohlich_coupling": 1.23, "hole_polaron_binding_meV": 27, "hole_polaron_mass_m_e": 0.87, "mean_longitudinal_polar_phonon_meV": 22}, "structure": {"cell": {"a": 5.828, "b": 5.89, "c": 6.224, "alpha": 118.25, "beta": 117.39, "gamma": 89.58}, "sites": [["In", "1a", 0, 0, 0], ["P", "1a", 0.7572, 0.2538, 0.4947], ["Se", "1a", 0.1302, 0.1786, 0.7487], ["Se", "1a", 0.4392, 0.8795, 0.2517], ["Se", "1a", 0.622, 0.5721, 0.7438], ["S", "1a", 0.8335, 0.3656, 0.2634]], "relaxed_in": "r²SCAN+rVV10", "starting_structure": "a calculated one from the Open Quantum Materials Database"}, "ground_state": {"method": "r²SCAN+rVV10", "program": "dft", "energy_above_hull_meV_per_atom": 23, "magnetic_order": "none"}, "notes_on_the_results": {"notes": ["ε∞ is 6.32 and ε₀ is 9.63, and 1/ε∞ − 1/ε₀, as a mean over directions, is 0.0543. The longitudinal polar modes that screen most lie between 8 and 56 meV. One mean stands for them only roughly.", "Electrons, at the zone-boundary point k = (0, 0, 0.5): the conductivity mass is 0.89, and α uses ⟨√m⟩² = 0.91. Summed over the polar modes, α is 1.38, and with a mean phonon of 22 meV the length √(ħ/2mω) is 14.0 Å. The polaron is bound by 30.2 meV, and its mass is 1.2.", "Holes, at the zone-boundary point k = (0.5, 0.5, −0.5): the conductivity mass is 0.68, and α uses ⟨√m⟩² = 0.72. Summed over the polar modes, α is 1.23, and with a mean phonon of 22 meV the length √(ħ/2mω) is 15.7 Å. The polaron is bound by 26.9 meV, and its mass is 0.87. Another valley at the zone-boundary point k = (0.5, −0.5, 0), 0.13 eV further from the gap, is left out."]}, "run_times": {"this_property": ["r²SCAN+rVV10 finite-difference Γ-point phonons with their ground state (6 atoms, 5×5×5 k-mesh): 2.7 min on 16 vCPUs (Intel Xeon).", "r²SCAN DFPT permittivity and Born charges with their ground state (6 atoms, 5×5×5 k-mesh, further k-points of its own for the field's response): 21 s on 16 vCPUs (AMD EPYC).", "r²SCAN+rVV10 single point with band energies, 2 runs (6 atoms, 4×4×4 k-mesh, bands at 189 k-points): 11 to 12 s each on 16 vCPUs (Intel Xeon).", "r²SCAN+rVV10 single point with band energies, 3 runs (6 atoms, 4×4×4 k-mesh): from 5 s (bands at 8 k-points) to 6 s (bands at 22 k-points) on 4 vCPUs (AMD EPYC), summing to 17 s.", "Together these used 56 vCPU-minutes."]}}